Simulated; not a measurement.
{"formula": "MgV2O6", "space_group": "C2/c", "property": "surface energy and band edges", "of": {"face": "(1 1 0)", "termination": "O (out of VO), with V (out of VO) at 1.48 Å and O at 1.58 Å beneath it as cut"}, "method": {"name": "r²SCAN on a slab, with HSE06 for the band edges that are marked so", "program": "dft", "known_error": "In our tests on ten faces, ionisation energies were on average 0.4 eV off in HSE06 and 0.8 in r²SCAN, and up to 1.1 and 1.7 too low (MgO), and seven faces' affinities 0.3 and 0.4 eV off on average, and up to 0.9 and 1.2; the surface energy is untested."}, "notes": ["The band edges are the crystal's own, and leave out the face's states in the gap.", "The cut isn't flat, but goes round some atoms.", "The cut breaks 5.3 Mg–O (2.05 Å) bonds per nm², for the two new faces together.", "The slab is bare and stoichiometric. A learned potential (PET-OMat) chose its cut and starting positions, from which r²SCAN relaxed it, with its middle held. A reconstruction may have been missed.", "The remaining notes are on the crystal's structure and ground state.", "In our tests on thirteen oxides of pentavalent V, the gap in r²SCAN was from 13% narrower than the measured one to 30% wider, and more often wider."], "values": {"surface_energy_J_per_m2": 0.4, "ionisation_energy_eV": 9.15, "electron_affinity_eV": 5.91, "ionisation_energy_hse06_eV": 9.95, "electron_affinity_hse06_eV": 5.5, "gap_at_face_eV": 2.92, "filled_surface_states_above_valence_top_eV": 0.32, "tensile_surface_stress_averaged_over_directions_N_per_m": 0.6, "outer_atoms_move_out_from_slab_middle_A": {"O": -0.06}}, "structure": {"cell": {"a": 10.004, "b": 8.972, "c": 5.789, "beta": 110.86}, "sites": [["Mg", "4e", 0, 0.0859, 0.25], ["V", "8f", 0.2037, 0.4102, 0.2461], ["O", "8f", 0.117, 0.0781, 0.6381], ["O", "8f", 0.1387, 0.4915, 0.9492], ["O", "8f", 0.1484, 0.2371, 0.2272]], "relaxed_in": "r²SCAN", "starting_structure": "a guess, made by putting other elements into another crystal's structure, and relaxing or resizing it with learned potentials", "slab": {"atoms": 54, "thickness_A": 19.4, "surface_cell": {"a": 5.79, "b": 6.72, "gamma": 74.6}}}, "ground_state": {"method": "r²SCAN", "program": "dft", "energy_above_hull_meV_per_atom": 0, "magnetic_order": "none"}, "run_times": {"this_property": ["The learned potential PET-OMat, first guess at the structure, which DFT may not use (18 atoms): 9 s on 4 vCPUs (Intel Xeon).", "The learned potential PET-OMat, screening and relaxations of candidate slabs, 3 runs (at most 128 atoms): from 3.0 min (1 face) to 8.9 min (13 faces) on 16 vCPUs (AMD EPYC), summing to 15 min.", "r²SCAN relaxation in a fixed cell, 6 runs (cell with vacuum): from 23 s (54 atoms, 9 k-points, 6 steps) to 2.1 min (90 atoms, 9 k-points, 6 steps) on 16 vCPUs, summing to 5.7 min.", "r²SCAN single point, 8 runs (cell with vacuum): from 11 s (54 atoms, 4 k-points) to 77 s (90 atoms, 12 k-points) on 16 vCPUs, summing to 3.5 min.", "r²SCAN single point, 4 runs: from 16 s (18 atoms, 48 k-points) to 46 s (36 atoms, 6 k-points, cell with vacuum) on 4 vCPUs (Intel Xeon), summing to 94 s.", "r²SCAN single point with band energies, 3 runs (cell with vacuum): from 45 s (90 atoms, 9 k-points, bands at 20 k-points) to 2.3 min (90 atoms, 12 k-points, bands at 22 k-points) on 16 vCPUs, summing to 3.8 min.", "r²SCAN single point with band energies, 2 runs (18 atoms, bands at 1 k-point): 8 s (30 k-points) and 9 s (36 k-points) on 4 vCPUs (Intel Xeon).", "HSE06 single point with band energies (18 atoms, 30 k-points, bands at 3 k-points): 19 s on 16 vCPUs (Intel Xeon).", "HSE06 single point, 3 runs (cell with vacuum): from 44 s (36 atoms, 6 k-points) to 75 s (54 atoms, 4 k-points) on 16 vCPUs, summing to 2.8 min.", "Together these used 8.5 vCPU-hours.", "These runs were for 3 cuts of its faces together."]}}